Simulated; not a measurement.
{"series": "Guests making the same hops into vacancies of amorphous MoN, in which only the guest changes", "guest": "Ru", "host": "amorphous MoN", "what": "One Ru atom on a site of Mo, hopping into a vacancy of that site's element beside it. A real glass needn't diffuse by vacancies, which can close up, above all when it's warm.", "method": "Plane-wave PAW DFT in our DFT code, in neutral cells at the host's own lattice, with a Gaussian smearing of 0.1 eV and no vibrational terms. r²SCAN relaxed the atoms to about 0.025 eV/Å, and ran climbing-image elastic bands to 0.06, at the one k-point (¼, ¼, ¼) and without the program's default test that a top has only one unstable direction. Its energies are single points with a search for lower electronic states, on a shifted 2×2×2 mesh, with a smooth cutoff centred on 510 eV, and are extrapolated to no smearing. PBEsol and RPBE have the same structures, scaled to the host's volume in that functional, with no relaxation or search of their own, so a very low barrier can come out negative. They start from r²SCAN's state, or for a foreign guest from V to Ni afresh, with a moment on it.", "search": "The learned potential PET-MAD-S 1.6 tried 24 random vacancies, each with up to three of its nearest like atoms. 24 stayed open at both ends of a hop with a barrier, and each took its easiest such hop. r²SCAN ran 12 of them for the host's own atom, and these are among those that it confirmed. So they aren't a fair sample of all its sites, and probably favour that atom over a guest. A guest starts from that atom's band. The potential also relaxed three bowed paths for it, and r²SCAN ran the lowest that went another way, if that was about as low. Other neighbours' hops, and the vacancy's way back round the guest, weren't tried.", "definitions": "The substitution energy is that of exchanging a host atom for the guest, with both elements as reservoirs. It and the binding count from any lower state to which the host relaxed once its atom was put back (host_settled_by_eV). A vacancy's formation energy is against its own element too. The binding is positive where the guest makes the vacancy cheaper to form. The barrier is the path's top over its start. The activation over the host's own atom is the guest's barrier, less that atom's on the same hop and less the binding. An element's reference is its crystal, relaxed in each functional: hexagonal close-packed Ru; body-centred cubic Mo. A rate is (kT/h) exp(−barrier/kT), with that prefactor assumed, for a guest that is already at the start. It ignores the hop back, and so is no rate of diffusion. Neighbours lie within 0.45 Å of the sum of the two covalent radii. Charges and volumes are Bader's, and are null where the program warned of unstable basins at or beside the guest, and for Be, whose charges proved erratic. Moments are Hirshfeld's, and in a host that is otherwise no magnet a small one on the cell alone may be an artefact. atoms_near lists those within 3.6 Å of the guest, by their x, y and z from it in Å. band is at the one k-point, and gives each image's distance of the guest from its start in Å, and its energy in eV. Of the other bands, an unfinished one was usually stopped as too high, so its top is no saddle, and one to no well ends under 0.05 eV below its top. band's_warnings are the program's own codes. estimated_change_at_a_relaxed_volume_eV comes from the pressures and the bulk modulus, and isn't included in any value.", "lab_check": "This sort of host hasn't been checked. In metallic glasses, changes between guests in the main method's mean activation over the host's own atom missed those in measured activation energies of diffusion by 105% of their size.", "known_errors": "Sites differ, and one guest's barriers in one host scatter by a median 60% of their mean. A missed path leaves a barrier too high. Twice as many bowed paths from another seed moved 48 barriers by a mean of 0.000 eV (0.0% of their mean size). Going from the one k-point to the mesh moved 1309 barriers of voids and vacancies by a mean of 0.05 eV (5% of their mean size), and a 3×3×3 mesh then moved 16 voids' barriers by a mean of 0.02 eV (1% of their mean size). VASP's r²SCAN, on the same structures, differed from 23 barriers by a mean of 0.005 eV (0.5% of their mean size). The test of a top's order left 13 voids' barriers unchanged, 12 of them in metallic glasses. Three more, in trial cells of nitrides, gave no comparison, as the repeat found a lower start. No larger cell was tried.", "the_host": {"cells": "3 periodic cells with no surface, chosen from four or five for a low energy and no strong Bragg peak, though so small a cell can be partly ordered or demixed. Learned potentials quenched them from the melt (NEP89, under 1 GPa, at about 400 K/ps; PET-MAD-S 1.6 at about 200 K/ps), with springs to keep hot anions from pairing. The learned PET-MAD-S 1.6 annealed each briefly and kept whichever of 430 or more local disturbances, swaps of unlike atoms among them, lowered it, and r²SCAN relaxed it to about zero stress. Such a glass can still settle further, and a deposited film can be more porous, less pure or crystalline.", "atoms_in_a_cell": {"Mo": 56, "N": 56}, "in_r²SCAN_without_spin": {"density_g_cm3": 7.95, "one_cell's_rough_bulk_modulus_GPa": 240, "states_at_the_Fermi_level_per_eV_and_atom": 0.39, "mean_Bader_charges_e": {"Mo": 1.4, "N": -1.4}}}, "over_the_hops": {"on_Mo_sites": {"substitution_energy_eV": {"count": 4, "mean": {"r²SCAN": 1.27, "PBEsol": 1.39, "RPBE": 1.29}, "r²SCAN's_range": [0.9, 1.55], "r²SCAN's_standard_error": 0.14, "methods'_agreement_beyond_0.05_eV": {"on_each_member's_sign": {"agree": 4, "disagree": 0}, "on_each_pair's_order": {"agree": 6, "disagree": 0}}}, "binding_to_the_vacancy_eV": {"count": 2, "mean": {"r²SCAN": 0.06, "PBEsol": 0.12, "RPBE": 0.14}, "r²SCAN's_range": [-0.01, 0.12], "r²SCAN's_standard_error": 0.07, "methods'_agreement_beyond_0.05_eV": {"on_each_member's_sign": {"agree": 1, "disagree": 0, "too_close_to_tell": 1}, "on_each_pair's_order": {"agree": 1, "disagree": 0}}}, "barrier_eV": {"count": 4, "mean": {"r²SCAN": 1.13, "PBEsol": 1.2, "RPBE": 1.1}, "r²SCAN's_range": [0.77], "r²SCAN's_standard_error": 0.17, "methods'_agreement_beyond_0.05_eV": {"on_each_member's_sign": {"agree": 4, "disagree": 0}, "on_each_pair's_order": {"agree": 5, "disagree": 1}}}, "activation_over_the_host's_own_atom_eV": {"count": 2, "mean": {"r²SCAN": -0.36, "PBEsol": -0.38, "RPBE": -0.47}, "r²SCAN's_range": [-0.51, -0.22], "r²SCAN's_standard_error": 0.15, "methods'_agreement_beyond_0.05_eV": {"on_each_member's_sign": {"agree": 2, "disagree": 0}, "on_each_pair's_order": {"agree": 0, "disagree": 0, "too_close_to_tell": 1}}}}}, "hops": [{"hop": 1, "cell": 1, "between_sites_of": "Mo", "no_binding": "Beside the vacancy the guest led to an arrangement that is lower for the host's own atom too, and that gain would count as binding.", "barrier_eV": {"r²SCAN": 1.32, "PBEsol": 1.36, "RPBE": 1.35}, "end_over_start_eV": {"r²SCAN": -0.6, "PBEsol": -0.58, "RPBE": -0.48}, "substitution_energy_eV": {"r²SCAN": 1.22, "PBEsol": 1.35, "RPBE": 1.24}, "barrier_of_the_host's_own_atom_eV": {"r²SCAN": 0.97, "PBEsol": 1.08, "RPBE": 1.12}, "vacancy's_formation_energy_with_no_guest_eV": {"PBEsol": 2.92, "RPBE": 2.32}, "log10_of_the_hop's_rate_per_s": {"100 °C": {"r²SCAN": -4.9, "PBEsol": -5.5, "RPBE": -5.3, "spread": 0.6}, "400 °C": {"r²SCAN": 3.3, "PBEsol": 3.0, "RPBE": 3.0, "spread": 0.3}}, "in_r²SCAN": {"with_no_vacancy": {"distance_from_the_site_Å": 0.1, "neighbours": {"Mo": {"count": 10, "shortest_Å": 2.72, "mean_Å": 2.98}, "N": {"count": 4, "shortest_Å": 2.08, "mean_Å": 2.1}}, "charge_e": 0.43, "volume_Å³": 13.9, "moment_μB": 0.0}, "at_the_start": {"neighbours": {"Mo": {"count": 9, "shortest_Å": 2.69, "mean_Å": 2.98}, "N": {"count": 4, "shortest_Å": 2.06, "mean_Å": 2.08}}, "charge_e": 0.53, "volume_Å³": 14.4, "moment_μB": 0.0, "atoms_near": "N 1.61 -0.53 -1.17; N 0.66 -1.24 1.52; N -1.38 -1.47 -0.53; N 0.30 1.99 -0.59; Mo 0.36 0.52 2.62; Mo -2.77 -0.02 0.00; Mo 2.54 -0.84 0.82; Mo -1.14 1.82 -1.98; Mo -0.81 -2.67 1.13; Mo 0.65 -0.24 -2.97; Mo 1.68 2.50 0.80; Mo -1.77 -1.09 -2.47; Mo 0.15 -2.70 -1.80; N -2.26 -1.47 1.97; N 0.28 2.49 2.24; N -2.67 1.91 -0.76; Mo 3.13 0.83 -1.40"}, "at_the_top": {"neighbours": {"Mo": {"count": 8, "shortest_Å": 2.56, "mean_Å": 2.99}, "N": {"count": 4, "shortest_Å": 2.04, "mean_Å": 2.12}}, "charge_e": 0.61, "volume_Å³": 14.0, "moment_μB": 0.0, "atoms_near": "N 0.88 -1.42 1.17; N -0.88 -1.73 -0.77; N 1.13 1.46 -1.05; N -1.71 1.22 -0.75; Mo 0.70 0.21 2.46; Mo -2.50 -0.64 -0.31; Mo -0.59 1.38 -2.30; N 1.93 -1.24 -1.56; N 0.63 2.12 2.01; Mo 2.73 -1.18 0.41; Mo 2.09 2.19 0.64; Mo -0.48 -3.01 0.93; N -2.12 -1.84 1.56; Mo -1.92 -0.21 2.68; Mo -1.34 -1.56 -2.75; Mo 1.02 -0.60 -3.30; Mo 3.04 0.73 -1.67; N -3.17 0.95 1.28"}, "moving_most_across_the_top": "the guest", "at_the_end": {"neighbours": {"Mo": {"count": 8, "shortest_Å": 2.66, "mean_Å": 2.91}, "N": {"count": 4, "shortest_Å": 2.07, "mean_Å": 2.1}}, "charge_e": 0.41, "volume_Å³": 14.8, "moment_μB": 0.0}, "jump_Å": 2.91, "neighbours_left_behind": 10, "other_atoms_that_moved_over_1_Å": ["Mo 1.1"], "band": [[0.0, 0.0], [0.0, 0.6], [0.2, 0.67], [0.1, 0.72], [0.5, 1.34], [1.0, 0.83], [1.4, 0.71], [1.3, 0.81], [2.0, 0.55], [2.5, -0.39], [2.9, -0.62]], "moved_with_spin": false, "rise_in_the_cell's_pressure_from_start_to_top_GPa": -0.67, "estimated_change_at_a_relaxed_volume_eV": {"barrier": -0.02}}}, {"hop": 2, "cell": 1, "between_sites_of": "Mo", "barrier_eV": {"r²SCAN": 0.94, "PBEsol": 0.86, "RPBE": 0.73}, "end_over_start_eV": {"r²SCAN": -0.55, "PBEsol": -0.55, "RPBE": -0.58}, "substitution_energy_eV": {"r²SCAN": 1.55, "PBEsol": 1.69, "RPBE": 1.6}, "binding_to_the_vacancy_eV": {"r²SCAN": -0.01, "PBEsol": 0.05, "RPBE": 0.04}, "activation_over_the_host's_own_atom_eV": {"r²SCAN": -0.22, "PBEsol": -0.29, "RPBE": -0.47}, "barrier_of_the_host's_own_atom_eV": {"r²SCAN": 1.17, "PBEsol": 1.1, "RPBE": 1.17}, "vacancy's_formation_energy_with_no_guest_eV": {"r²SCAN": 1.93, "PBEsol": 2.22, "RPBE": 1.52}, "log10_of_the_hop's_rate_per_s": {"100 °C": {"r²SCAN": 0.2, "PBEsol": 1.3, "RPBE": 3.0, "spread": 2.8}, "400 °C": {"r²SCAN": 6.1, "PBEsol": 6.7, "RPBE": 7.7, "spread": 1.6}}, "in_r²SCAN": {"with_no_vacancy": {"distance_from_the_site_Å": 0.1, "neighbours": {"Mo": {"count": 6, "shortest_Å": 2.6, "mean_Å": 2.85}, "N": {"count": 6, "shortest_Å": 2.05, "mean_Å": 2.12}}, "charge_e": 1.05, "volume_Å³": 11.3, "moment_μB": 0.0}, "at_the_start": {"neighbours": {"Mo": {"count": 5, "shortest_Å": 2.62, "mean_Å": 2.84}, "N": {"count": 6, "shortest_Å": 2.02, "mean_Å": 2.13}}, "charge_e": 1.1, "volume_Å³": 12.0, "moment_μB": 0.0, "atoms_near": "N -1.45 0.94 1.06; N 0.79 -1.40 1.35; N -1.55 -1.42 -0.32; N 1.55 1.42 0.44; N 1.57 -0.89 -1.23; N -0.85 1.28 -1.56; Mo 0.05 -2.19 -1.44; Mo 2.58 -0.83 0.54; Mo 0.60 2.63 -0.98; Mo 0.86 0.17 -2.83; Mo -2.59 -0.72 1.26; N -0.72 -1.30 -3.14; N 2.09 1.80 -2.16; Mo -1.38 2.75 1.75"}, "at_the_top": {"neighbours": {"Mo": {"count": 5, "shortest_Å": 2.74, "mean_Å": 2.88}, "N": {"count": 4, "shortest_Å": 1.94, "mean_Å": 2.16}}, "charge_e": 0.8, "volume_Å³": 15.1, "moment_μB": 0.9, "cell's_moment_μB": 0.9, "moment's_size_in_each_method_μB": {"r²SCAN": 0.9, "PBEsol": 0.0, "RPBE": 0.0}, "atoms_near": "N -1.63 0.30 1.02; N 1.79 0.84 -0.31; N 0.93 -1.97 0.68; N -0.67 0.57 -2.26; Mo 0.78 1.91 -1.81; N -1.52 -2.15 -1.06; Mo 1.12 2.49 0.81; Mo -2.47 -1.36 0.53; Mo -1.40 2.24 1.27; Mo 2.63 -1.46 -0.26; N 0.31 1.66 2.51; N 1.70 -1.62 -2.02; Mo 0.06 -2.81 -2.08; Mo -2.01 2.20 -1.89"}, "moving_most_across_the_top": "the guest", "at_the_end": {"neighbours": {"Mo": {"count": 6, "shortest_Å": 2.54, "mean_Å": 2.85}, "N": {"count": 5, "shortest_Å": 2.03, "mean_Å": 2.19}}, "charge_e": 0.71, "volume_Å³": 13.7, "moment_μB": 0.0}, "jump_Å": 2.95, "neighbours_left_behind": 8, "other_atoms_that_moved_over_1_Å": [], "band": [[0.0, 0.0], [0.1, 0.28], [0.9, 0.86], [1.0, 0.92], [1.4, 0.75], [1.9, 0.15], [2.3, -0.09], [2.5, 0.0], [2.8, -0.08], [2.9, -0.14], [3.0, -0.55]], "moved_with_spin": false, "rise_in_the_cell's_pressure_from_start_to_top_GPa": 0.16, "estimated_change_at_a_relaxed_volume_eV": {"barrier": 0.0}}}, {"hop": 3, "cell": 2, "between_sites_of": "Mo", "no_binding": "Beside the vacancy the guest led to an arrangement that is lower for the host's own atom too, and that gain would count as binding.", "doubts": ["Some of these results are doubtful; see the notes after them."], "barrier_eV": {"PBEsol": 1.67, "RPBE": 1.45}, "end_over_start_eV": {"r²SCAN": -0.04, "PBEsol": 0.12, "RPBE": -0.1}, "substitution_energy_eV": {"r²SCAN": 0.9, "PBEsol": 1.0, "RPBE": 0.92}, "barrier_of_the_host's_own_atom_eV": {"r²SCAN": 1.79, "PBEsol": 1.87, "RPBE": 1.65}, "vacancy's_formation_energy_with_no_guest_eV": {"r²SCAN": 1.06, "PBEsol": 1.34, "RPBE": 0.83}, "log10_of_the_hop's_rate_per_s": {"100 °C": {"r²SCAN": -7.4, "PBEsol": -9.6, "RPBE": -6.6, "spread": 3.0}, "400 °C": {"r²SCAN": 1.9, "PBEsol": 0.7, "RPBE": 2.3, "spread": 1.6}}, "in_r²SCAN": {"with_no_vacancy": {"distance_from_the_site_Å": 0.1, "neighbours": {"Mo": {"count": 9, "shortest_Å": 2.66, "mean_Å": 3.02}, "N": {"count": 4, "shortest_Å": 2.08, "mean_Å": 2.11}}, "charge_e": 0.44, "volume_Å³": 14.8, "moment_μB": 0.0, "cell's_moment_μB": 0.6}, "at_the_start": {"neighbours": {"Mo": {"count": 8, "shortest_Å": 2.75, "mean_Å": 3.04}, "N": {"count": 4, "shortest_Å": 2.04, "mean_Å": 2.08}}, "charge_e": 0.56, "volume_Å³": 15.7, "moment_μB": 0.0, "atoms_near": "N -0.13 -1.72 1.09; N -0.65 0.45 -1.92; N 0.98 -1.39 -1.21; N -0.39 2.03 0.43; Mo -1.98 -1.21 1.49; Mo 1.35 1.96 1.47; Mo -2.44 -0.37 -1.45; Mo 0.38 2.54 -1.39; N -2.81 0.61 1.17; Mo 0.03 -3.11 -0.60; Mo -1.54 1.81 2.11; Mo -0.16 -1.39 -2.97; Mo 2.79 -1.83 -0.53; N 2.57 -1.76 1.42; N 2.07 1.74 -2.21"}, "at_the_top": {"neighbours": {"Mo": {"count": 9, "shortest_Å": 2.55, "mean_Å": 3.13}, "N": {"count": 4, "shortest_Å": 2.09, "mean_Å": 2.28}}, "charge_e": 0.42, "volume_Å³": 17.0, "moment_μB": 0.0, "cell's_moment_μB": 0.2, "atoms_near": "N 0.25 -1.15 -1.72; N -0.89 1.96 -0.08; N 1.64 -1.51 0.88; N -1.36 -2.07 0.38; Mo 0.80 2.21 0.99; Mo 2.04 -1.62 -1.04; N -1.42 0.76 -2.47; Mo 2.69 0.10 1.33; N 1.26 0.92 2.65; Mo -0.37 2.63 -1.93; Mo -2.16 2.00 1.46; Mo -2.96 -0.98 1.06; Mo 2.65 1.44 -1.36; Mo -0.60 -2.98 -1.31; Mo 0.17 -3.05 1.36; N 2.74 2.00 0.54; N -3.45 0.85 0.45"}, "moving_most_across_the_top": "the guest", "at_the_end": {"neighbours": {"Mo": {"count": 9, "shortest_Å": 2.65, "mean_Å": 2.94}, "N": {"count": 3, "shortest_Å": 2.03, "mean_Å": 2.08}}, "charge_e": 0.22, "volume_Å³": 16.8, "moment_μB": 0.0}, "jump_Å": 2.83, "neighbours_left_behind": 9, "other_atoms_that_moved_over_1_Å": [], "band": [[0.0, 0.0], [0.2, 0.8], [0.5, 0.75], [0.0, 0.52], [0.9, 1.5], [1.3, 1.31], [1.2, 0.92], [1.4, 0.92], [2.1, 0.0], [2.8, -0.13], [2.8, -0.03]], "band's_warnings": ["neb_end_point"], "moved_with_spin": false, "rise_in_the_cell's_pressure_from_start_to_top_GPa": 0.27, "estimated_change_at_a_relaxed_volume_eV": {"barrier": 0.01}}, "notes_on_the_results": {"doubts": ["At the start, a host atom lies over 1 Å from its place in the hop of the host's own atom.", "At the end, a host atom lies over 1 Å from its place in the hop of the host's own atom."]}}, {"hop": 4, "cell": 3, "between_sites_of": "Mo", "barrier_eV": {"r²SCAN": 0.77, "PBEsol": 0.91, "RPBE": 0.86}, "end_over_start_eV": {"r²SCAN": 0.53, "PBEsol": 0.27, "RPBE": 0.67}, "substitution_energy_eV": {"r²SCAN": 1.44, "PBEsol": 1.5, "RPBE": 1.42}, "binding_to_the_vacancy_eV": {"r²SCAN": 0.12, "PBEsol": 0.19, "RPBE": 0.24}, "activation_over_the_host's_own_atom_eV": {"r²SCAN": -0.51, "PBEsol": -0.47, "RPBE": -0.46}, "barrier_of_the_host's_own_atom_eV": {"r²SCAN": 1.16, "PBEsol": 1.19, "RPBE": 1.07}, "vacancy's_formation_energy_with_no_guest_eV": {"PBEsol": 1.6, "RPBE": 0.71}, "log10_of_the_hop's_rate_per_s": {"100 °C": {"r²SCAN": 2.5, "PBEsol": 0.6, "RPBE": 1.3, "spread": 1.9}, "400 °C": {"r²SCAN": 7.4, "PBEsol": 6.3, "RPBE": 6.7, "spread": 1.1}}, "in_r²SCAN": {"with_no_vacancy": {"distance_from_the_site_Å": 0.4, "neighbours": {"Mo": {"count": 8, "shortest_Å": 2.55, "mean_Å": 2.89}, "N": {"count": 4, "shortest_Å": 2.0, "mean_Å": 2.09}}, "charge_e": 0.5, "volume_Å³": 13.9, "moment_μB": 0.0}, "at_the_start": {"neighbours": {"Mo": {"count": 7, "shortest_Å": 2.7, "mean_Å": 2.88}, "N": {"count": 5, "shortest_Å": 2.01, "mean_Å": 2.23}}, "charge_e": 0.58, "volume_Å³": 14.3, "moment_μB": 0.0, "atoms_near": "N 1.41 -1.02 1.00; N -1.21 -0.14 1.67; N -0.26 -1.38 -1.56; N 2.00 1.43 0.00; N -1.61 1.69 -1.00; Mo 0.67 2.14 -1.51; Mo 0.49 -0.06 2.68; Mo -1.17 0.23 -2.46; Mo -2.18 1.43 0.96; Mo -2.02 -1.81 -0.80; Mo 0.98 2.59 1.37; N -1.38 -2.75 0.87; N 0.70 0.55 -3.15; Mo 2.89 0.14 1.55; N -1.04 2.87 1.65"}, "at_the_top": {"neighbours": {"Mo": {"count": 5, "shortest_Å": 2.64, "mean_Å": 3.1}, "N": {"count": 4, "shortest_Å": 1.94, "mean_Å": 1.97}}, "charge_e": 1.08, "volume_Å³": 14.5, "moment_μB": 0.0, "cell's_moment_μB": 0.5}, "moving_most_across_the_top": "the guest", "at_the_end": {"neighbours": {"Mo": {"count": 5, "shortest_Å": 2.51, "mean_Å": 3.01}, "N": {"count": 5, "shortest_Å": 2.05, "mean_Å": 2.09}}, "charge_e": 1.11, "volume_Å³": 13.5, "moment_μB": 0.0}, "jump_Å": 2.87, "neighbours_left_behind": 9, "other_atoms_that_moved_over_1_Å": [], "band": [[0.0, 0.0], [0.6, 0.43], [0.9, 0.78], [1.5, 0.87], [2.0, 0.59], [2.4, 0.58], [2.6, 0.44], [2.8, 0.34], [2.8, 0.32], [2.7, 0.33], [2.9, 0.54]], "band's_warnings": ["neb_end_point"], "moved_with_spin": false, "rise_in_the_cell's_pressure_from_start_to_top_GPa": 0.3, "estimated_change_at_a_relaxed_volume_eV": {"barrier": 0.0}}}], "run_times": ["r²SCAN relaxations and elastic bands in our DFT code, for a hop into a vacancy, 4 runs (111 atoms): 52 to 77 s each on one H100.", "searches for lower electronic states, and single points in r²SCAN, PBEsol and RPBE, in our DFT code, 14 runs (111 to 112 atoms): 28 to 121 s each on one H200.", "a search for paths on the learned potential PET-MAD-S 1.6, 4 runs (111 atoms): 508 to 650 s each on 4 vCPUs (Intel Xeon).", "r²SCAN relaxations and elastic bands in our DFT code, for a hop into a vacancy, 4 runs (111 atoms): 52 to 102 s each on one H200.", "r²SCAN relaxations in our DFT code, of a guest on the host's site, 4 runs (112 atoms): 126 to 194 s each on 8 vCPUs (AMD EPYC).", "r²SCAN relaxation of an element's crystal in our DFT code, 2 runs (1 to 2 atoms): 9 to 12 s each on 8 vCPUs (AMD EPYC).", "PBEsol relaxation of an element's crystal in our DFT code, 2 runs (1 to 2 atoms): 7 to 9 s each on 8 vCPUs (AMD EPYC).", "RPBE relaxation of an element's crystal in our DFT code, 2 runs (1 to 2 atoms): 6 to 8 s each on 8 vCPUs (AMD EPYC).", "searches for lower electronic states, and single points in r²SCAN, PBEsol and RPBE, in our DFT code (112 atoms): 51 s on one H100."]}